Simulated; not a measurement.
{"formula": "FeRhGa2", "space_group": "P4/mmm", "property": "orbital make-up of the electronic states", "method": {"name": "r²SCAN, with Löwdin's projections of the states", "program": "our DFT code", "known_error": "In our tests on 61 crystals, our DFT code and VASP agreed within 0.05 eV on a centre and 1 point on a share nine times in ten, but another choice of orbitals often changes a share by 10 to 60% of itself, and typically moves a centre by 0.1 eV, or by 0.3 for an early metal's d and 0.7 for a metal's p."}, "notes": ["Our DFT code projects the states on free atoms' orbitals, made orthogonal by Löwdin's method, and our own script averages over energy, so counts and shares are approximate.", "A shell's centre is the mean energy of the middle 80% of its filled states, over all its element's atoms, and its marks are the means around their 10% and 90% points. Its count includes its share of the bonds, so a formally empty shell has one too.", "Energies are from the Fermi level, and states are counted down to −12 eV, or −17 for Ga 4s and Ga 4p. A shell may have gaps between its marks, so its centre is a mean and needn't be a level. Weight in a distant band can pull a mark far out, and the centre too.", "Densities of states are of both spins, and are converged to about 5%, except beside narrow peaks and in dips. Those at the Fermi level are averaged over about 0.1 eV, so beside a steep edge they take in its tail.", "The rest of the states lies in shells that aren't named, such as most elements' outer s, or in no orbital, as between the atoms. Most metals' empty p shells aren't projected on, so their neighbours' counts and shares take in part of that weight.", "The remaining notes are on the crystal's structure and ground state.", "r²SCAN puts the magnetic metals Cr, Fe and Co too low in energy beside many of their compounds, so one that has been made can seem unstable, most of all where that element is among its competing phases.", "r²SCAN can give a metal moments that are too large, or that the real one lacks, and can choose the wrong order."], "caution": "The crystal's structure or ground state is in some doubt; see the notes after the results.", "values": {"filled_shells": {"Fe 3d": {"electrons_per_atom": 6.9, "centre_eV": -2.41, "lower_mark_eV": -4.4, "upper_mark_eV": -0.7}, "Rh 4d": {"electrons_per_atom": 8.4, "centre_eV": -2.97, "lower_mark_eV": -5.6, "upper_mark_eV": -1.2}, "Ga 4s": {"electrons_per_atom": 1.0, "centre_eV": -7.83, "lower_mark_eV": -10.4, "upper_mark_eV": -3.8}, "Ga 4p": {"electrons_per_atom": 2.2, "centre_eV": -4.5, "lower_mark_eV": -8.8, "upper_mark_eV": -1.3}}, "states_at_the_fermi_level_per_eV_per_atom": 0.18, "mean_states_per_eV_per_atom_in_ranges_from_the_fermi_level": {"−1.5 to 0 eV": 0.7, "−0.3 to 0 eV": 0.21, "0 to 0.3 eV": 0.18, "0 to 1.5 eV": 0.49}, "shares_at_the_fermi_level_percent": {"Fe 3d": 41, "Rh 4d": 32, "Ga 4p": 19, "Ga 4s": 4, "the rest": 5}, "states_at_the_fermi_level_per_eV_per_atom_of_its_element": {"Fe 3d": 0.29, "Rh 4d": 0.22, "Ga 4s": 0.015, "Ga 4p": 0.067}}, "structure": {"cell": {"a": 2.893, "c": 6.316}, "sites": [["Fe", "1a", 0, 0, 0], ["Rh", "1b", 0, 0, 0.5], ["Ga", "2h", 0.5, 0.5, 0.2488]], "relaxed_in": "r²SCAN", "starting_structure": "a calculated one from the Alexandria database"}, "ground_state": {"method": "r²SCAN", "program": "our DFT code", "energy_above_hull_meV_per_atom": 116, "magnetic_order": "antiferromagnetic"}, "notes_on_the_results": {"notes": ["Within 1.5 eV of the Fermi level the density of states, per eV and atom and averaged over about 0.1 eV, is highest (1.23) at −1.10 eV. Within 1.5 eV of the Fermi level it is lowest (0.17) at +0.10 eV.", "The remaining notes are on the crystal's structure and ground state.", "Another structure of this formula, one built by analogy with a form of RuRhGa₂, in space group I4/mmm, lies 7 meV per atom below the crystal."]}, "run_times": {"this_property": ["Our DFT code, r²SCAN single point with density of states (8 atoms, 486 k-points, 2,816-point k-mesh for the density of states, spin-polarised): 16 s on 16 vCPUs (AMD EPYC)."]}}